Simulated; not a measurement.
{"formula": "La3PuO7", "space_group": "Cmcm", "property": "Bader charges", "method": {"name": "r²SCAN+U (U = 1 eV on Pu), with Bader's analysis of the density", "program": "our DFT code", "known_error": "In our tests on over 100 crystals, our DFT code's and VASP's mean charges of an element differed by 0.01 e in the median, and by about 0.3 e at most, in perchlorates, where our DFT code's match a calculation with all the electrons."}, "notes": ["Sites are numbered by element in the order of the structure's list, and are given only where an element's atoms differ by 0.05 e or more.", "A Bader charge is not an oxidation state: in a salt it's usually smaller, and in an alloy it also counts how the atoms share the space.", "Our own script averages the atoms' charges, and gives any maximum of the density on a bond between two like atoms of a non-metal or metalloid to those atoms.", "The values leave out spin–orbit coupling.", "The remaining notes are on the crystal's structure and ground state.", "r²SCAN+U can choose the wrong magnetic order, or give one to a crystal that really has none."], "caution": "The crystal's structure or ground state is in some doubt; see the notes after the results.", "structure": {"cell": {"a": 7.86, "b": 11.24, "c": 8.037}, "sites": [["La", "4a", 0, 0, 0], ["La", "8g", 0.2342, 0.2648, 0.25], ["Pu", "4b", 0, 0.5, 0], ["O", "4c", 0, 0.1343, 0.25], ["O", "4c", 0, 0.4221, 0.25], ["O", "4c", 0, 0.8711, 0.25], ["O", "16h", 0.2014, 0.3772, 0.5278]], "relaxed_in": "r²SCAN+U (U = 1 eV on Pu)", "starting_structure": "a calculated one from the Alexandria database"}, "values": {"mean_charges_e": {"La": 2.15, "Pu": 2.58, "O": -1.29}, "charges_of_unlike_sites_e": {"O1": -1.37, "O2": -1.24, "O3": -1.4, "O4": -1.26}, "mean_basin_volumes_Å3": {"La": 18.8, "Pu": 15.2, "O": 15.1}}, "ground_state": {"method": "r²SCAN+U", "program": "our DFT code", "energy_above_hull_meV_per_atom": 0, "magnetic_order": "ferromagnetic", "kind_of_order_is_decided_in_this_method": false}, "notes_on_the_results": {"notes": ["The remaining notes are on the crystal's structure and ground state.", "The ground state's moments on plutonium are the spins alone, without the orbital moments that spin–orbit coupling brings. The real moments on plutonium, and their order, may be quite different, or they may vanish.", "The magnetic order is undecided, since the lowest states are too close to rank with confidence.", "The gap depends on the order: in r²SCAN+U and on the same k-points, another state, with opposed spins and no net moment, has a gap that is 0.07 eV wider."]}, "run_times": {"this_property": ["Our DFT code, r²SCAN+U single point with Bader charges (22 atoms, 144 k-points, spin-polarised): 61 s on 16 vCPUs (AMD EPYC)."]}}